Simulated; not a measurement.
{"formula": "BiSc5Te4", "space_group": "Immm", "property": "electric field gradients and quadrupole couplings", "method": {"name": "r²SCAN+rVV10", "program": "dft", "known_error": "In our tests on 74 crystals, 83 quadrupole couplings of various elements lay typically 10% from the measured ones, and within 25% four times in five, though small ones can be far off."}, "notes": ["The gradients are for atoms at rest. Vzz is the tensor's principal value of largest size. A coupling is the size of eQVzz/h, for the isotope's tabulated quadrupole moment Q (Stone, IAEA, INDC(NDS)-0833, 2021, and for Bi arXiv:2503.19488). A site's number counts its element's sites in the structure's order. The gradients are calculated with harder PAW data than usual, which can change the gradients at elements other than Bi by about a tenth.", "Spin–orbit coupling is left out, which can move the gradients at and beside Bi and Te. In our tests it moved some heavy elements' by next to nothing, and Bi's in Bi₂Se₃ by over half."], "caution": "Some of these results are doubtful; see the notes after them.", "structure": {"cell": {"a": 4.159, "b": 5.881, "c": 20.826}, "sites": [["Bi", "2a", 0, 0, 0], ["Sc", "2d", 0.5, 0, 0.5], ["Sc", "4j", 0.5, 0, 0.1007], ["Sc", "4j", 0.5, 0, 0.3], ["Te", "4i", 0, 0, 0.2006], ["Te", "4i", 0, 0, 0.3997]], "relaxed_in": "r²SCAN+rVV10", "starting_structure": "a calculated one from the Alexandria database"}, "values": {"sites": {"Bi": {"Vzz_1e21_V_per_m2": -0.76, "asymmetry": 0.6, "Vzz_axis": "along b (towards a neighbouring Sc)", "isotope": "209Bi", "quadrupole_coupling_size_MHz": 7.79, "highest_NQR_line_MHz": 1.26}, "Sc1": {"Vzz_1e21_V_per_m2": -1.73, "asymmetry": 0.05, "isotope": "45Sc", "quadrupole_coupling_size_MHz": 9.2, "highest_NQR_line_MHz": 1.97}, "Sc2": {"Vzz_1e21_V_per_m2": 0.68, "asymmetry": 0.08, "isotope": "45Sc", "quadrupole_coupling_size_MHz": 3.64, "highest_NQR_line_MHz": 0.779}, "Sc3": {"Vzz_1e21_V_per_m2": 0.15, "asymmetry": 0.12, "isotope": "45Sc", "quadrupole_coupling_size_MHz": 0.784, "highest_NQR_line_MHz": 0.168}, "Te1": {"Vzz_1e21_V_per_m2": -0.61, "asymmetry": 0.27}, "Te2": {"Vzz_1e21_V_per_m2": 0.21, "asymmetry": 0.93}}}, "ground_state": {"method": "r²SCAN+rVV10", "program": "dft", "energy_above_hull_meV_per_atom": 61, "magnetic_order": "none"}, "notes_on_the_results": {"notes": ["At Bi, a coarser mesh of k-points changes the gradient by 7%.", "By Löwdin's projections, Bi's p orbital along the axis of Vzz holds 1.38 electrons, and the two across it 1.37 each on average. These counts move charge from anions to cations, so they compare only between sites with like neighbours, and to about 0.03 electron. In our tests an imbalance of under 0.2 electron followed the gradient poorly.", "At Sc1, Sc2, Sc3, Te1 and Te2, a coarser mesh of k-points may change the gradient by up to a quarter, or by 0.04 × 10²¹ V/m² where it is small.", "Where the asymmetry is near 1, Vzz's sign and axis say little."]}, "run_times": {"this_property": ["r²SCAN+rVV10 single point with electric field gradients, 2 runs (10 atoms, 800 eV cutoff): 52 s (675 k-points) and 83 s (1,620 k-points) on 16 vCPUs (AMD EPYC).", "r²SCAN+rVV10 single point (10 atoms, 336 k-points): 14 s on 16 vCPUs (AMD EPYC).", "Together these used 40 vCPU-minutes."]}}